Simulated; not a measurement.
{"formula": "Ba6Rh2As", "space_group": "C2/m", "property": "electric field gradients and quadrupole couplings", "method": {"name": "r²SCAN+rVV10", "program": "dft", "known_error": "In our tests on 74 crystals, none a known magnet or with a U, 83 quadrupole couplings lay typically 10% from the measured ones, but small ones can be far off, and in four salts with nearly degenerate d orbitals Fe's Mössbauer splittings were mostly 1.6 to 3 times too large."}, "notes": ["The gradients are for atoms at rest. Vzz is the tensor's principal value of largest size. A coupling is the size of eQVzz/h, for the isotope's tabulated quadrupole moment Q (Stone, IAEA, INDC(NDS)-0833, 2021). A site's number counts its element's sites in the structure's order."], "caution": "Some of these results are doubtful; see the notes after them.", "values": {"sites": {"Ba1": {"Vzz_1e21_V_per_m2": -5.88, "asymmetry": 0.25, "isotope": "137Ba", "quadrupole_coupling_size_MHz": 33.5, "highest_NQR_line_MHz": 16.9}, "Ba2": {"Vzz_1e21_V_per_m2": -5.06, "asymmetry": 0.54, "isotope": "137Ba", "quadrupole_coupling_size_MHz": 28.9, "highest_NQR_line_MHz": 15.1}, "Ba3": {"Vzz_1e21_V_per_m2": 5.43, "asymmetry": 0.2, "isotope": "137Ba", "quadrupole_coupling_size_MHz": 31.0, "highest_NQR_line_MHz": 15.6}, "Rh": {"Vzz_1e21_V_per_m2": -7.32, "asymmetry": 0.56}, "As": {"Vzz_1e21_V_per_m2": -1.69, "asymmetry": 0.62, "Vzz_axis": "at 53° to its shortest bond (to Ba)", "isotope": "75As", "quadrupole_coupling_size_MHz": 12.7, "highest_NQR_line_MHz": 6.73}}}, "structure": {"cell": {"a": 17.283, "b": 5.279, "c": 7.773, "beta": 70.06}, "sites": [["Ba", "4i", 0.1702, 0, 0.1334], ["Ba", "4i", 0.1704, 0, 0.6267], ["Ba", "4i", 0.5002, 0, 0.7393], ["Rh", "4i", 0.3337, 0, 0.6578], ["As", "2a", 0, 0, 0]], "relaxed_in": "r²SCAN+rVV10", "starting_structure": "a calculated one from the Alexandria database"}, "ground_state": {"method": "r²SCAN+rVV10", "program": "dft", "energy_above_hull_meV_per_atom": 29, "magnetic_order": "ferromagnetic", "kind_of_order_is_decided_in_this_method": false}, "notes_on_the_results": {"notes": ["At As, a coarser mesh of k-points changes the gradient by 12%.", "By Löwdin's projections, As's p orbital along the axis of Vzz holds 1.33 electrons, and the two across it 1.31 each on average. These counts move charge from anions to cations, so they compare only between sites with like neighbours, and to about 0.03 electron. In our tests an imbalance of under 0.2 electron followed the gradient poorly.", "At Ba1, Ba2, Ba3 and Rh, a coarser mesh of k-points may change the gradient by up to a quarter, or by 0.04 × 10²¹ V/m² where it is small.", "The gradients are those of the magnetic state, whose order, uneven filling of the orbitals or slight distortion can give a site a gradient or an asymmetry that the structure's symmetry forbids. Where it makes a site's atoms differ, the largest is given. Vzz runs from −5.88 to −5.02 at Ba1 and from −5.06 to −4.81 at Ba2. An NQR line leaves out the hyperfine field of that order, which would split it.", "The remaining notes are on the crystal's structure and ground state.", "The crystal's relaxation moved far from the starting structure.", "The crystal's strongest bonds, judged by their lengths, formed layers before its relaxation, and now form a three-dimensional network.", "The magnetic order is undecided, since a rougher run with opposed spins, which are slight within the atomic spheres, ended near or below parallel spins and wasn't followed up. DFT often gives a metal weak moments that the real one lacks, so this one's may not be real."]}, "run_times": {"this_property": ["r²SCAN+rVV10 single point with electric field gradients, with its SCF unconverged (9 atoms, 1,280 k-points, spin-polarised): 22 min on 16 vCPUs (AMD EPYC).", "r²SCAN+rVV10 single point with electric field gradients (9 atoms, 1,280 k-points, spin-polarised): 72 min on 32 vCPUs (AMD EPYC).", "r²SCAN+rVV10 single point with electric field gradients (9 atoms, 576 k-points, spin-polarised): 16 min on 16 vCPUs (AMD EPYC).", "r²SCAN+rVV10 single point (9 atoms, 315 k-points, spin-polarised): 10 min on 16 vCPUs (AMD EPYC).", "Together these used 51 vCPU-hours."]}}